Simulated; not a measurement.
{"material": "amorphous Fe₈₁P₁₉", "nominal_atomic_percent": {"Fe": 81.0, "P": 19.0}, "how_its_cells_were_made": "The learned potential PET-OMat-S 1.0 cooled 4 melts of about 100 atoms (starting temperature 1500 to 1700 K) at 17 to 18 K/ps, with its pressure corrected to DFT's, to 45% of their starting temperature, and then to 300 K in a few ps. VASP, in r²SCAN at one k-point, with collinear spin from a ferromagnetic start, then relaxed each glass's atoms and volume at 0 K. So fast a quench leaves more disorder than a real glass has, and the composition may really crystallise or unmix.", "cell": "Number 2 of 4. One cell's values scatter about the glass's.", "atoms_in_the_cell": {"Fe": 79, "P": 18}, "structure": {"method": "A learned potential's quench, relaxed in r²SCAN by VASP.", "cubic_cell_side_angstrom": 10.5, "positions_angstrom": {"Fe": [[4.74, 7.44, 10.29], [2.82, 7.46, 1.4], [4.05, 3.81, 6.38], [0.11, 5.83, 2.92], [0.48, 9.98, 4.06], [6.6, 4.13, 3.06], [5.19, 5.51, 4.67], [3.69, 10.12, 6.76], [8.21, 6.63, 7.22], [1.86, 2.94, 5.7], [4.06, 9.52, 1.17], [9.55, 8.06, 3.7], [3.07, 2.04, 7.79], [8.65, 4.45, 8.55], [9.91, 0.18, 8.38], [2.07, 2.37, 1.7], [5.58, 1.13, 0.71], [7.36, 1.72, 5.47], [3.52, 9.58, 3.82], [4.02, 7.77, 5.36], [2.32, 6.67, 9.1], [5.71, 1.67, 7.29], [1.83, 10.21, 1.82], [1.64, 6.92, 6.43], [8.7, 5.02, 0.98], [8.31, 2.13, 7.64], [4.48, 3.29, 1.06], [5.79, 10.12, 4.92], [0.16, 3.69, 1.18], [9.27, 2.48, 9.94], [1.31, 0.57, 6.35], [9.84, 9.74, 1.84], [9.16, 4.05, 3.4], [1.54, 7.52, 4.06], [7.31, 0.76, 9.49], [0.44, 0.85, 0.13], [9.25, 7.35, 1.38], [7.72, 2.82, 1.27], [8.89, 4.0, 6.11], [7.66, 9.96, 7.17], [6.28, 9.28, 0.48], [2.35, 3.53, 10.05], [8.57, 9.28, 10.34], [5.33, 7.86, 2.87], [3.91, 1.14, 2.5], [4.91, 5.64, 2.0], [6.59, 4.08, 7.0], [2.24, 5.19, 4.83], [3.96, 1.45, 5.29], [0.06, 6.41, 8.09], [0.43, 8.39, 10.15], [6.92, 6.98, 0.8], [2.72, 9.12, 9.76], [0.77, 6.06, 0.46], [4.42, 4.56, 8.71], [7.87, 0.5, 1.57], [3.11, 1.02, 10.44], [1.95, 1.33, 3.91], [9.97, 8.65, 6.07], [10.28, 1.54, 2.4], [4.07, 7.9, 8.03], [4.98, 10.07, 9.03], [7.57, 8.74, 2.51], [10.1, 2.18, 4.89], [2.39, 4.84, 2.12], [6.79, 8.21, 8.81], [5.81, 6.49, 6.86], [2.02, 4.49, 7.79], [8.8, 6.73, 9.67], [8.45, 10.28, 4.24], [1.26, 8.82, 7.87], [0.36, 2.48, 7.85], [3.68, 3.43, 3.61], [6.07, 1.75, 3.28], [7.81, 6.3, 3.17], [6.71, 3.23, 9.46], [6.59, 5.7, 9.15], [9.71, 6.25, 5.2], [7.28, 7.99, 5.12]], "P": [[0.47, 4.72, 6.27], [0.77, 8.03, 2.01], [7.43, 5.57, 5.31], [3.61, 5.94, 6.9], [1.97, 9.05, 5.64], [3.46, 5.48, 0.22], [1.0, 3.53, 3.5], [0.24, 4.4, 9.44], [6.45, 4.67, 0.73], [9.46, 0.53, 6.19], [9.31, 8.45, 8.28], [4.72, 2.19, 9.33], [3.51, 6.57, 3.45], [1.69, 0.46, 8.66], [5.73, 10.15, 2.6], [5.61, 3.1, 5.02], [8.27, 1.99, 3.36], [5.69, 8.88, 6.81]]}}, "density": {"method": "The volume that VASP's r²SCAN gave after the learned potential's quench.", "known_error": "Against 31 measured amorphous metals it was 3% high on average, and its root-mean-square error in a change was 9%.", "g_per_cm3": 7.13}}